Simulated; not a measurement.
{"what": "Modifying a surface, as before an etch: added HF, on a rearranged form of fluorinated β-Ga₂O₃(010), with terminal F and bridging F", "coverage": "6 HF molecules in the cell, which is 4.4 per nm², or 3 for each (1×1) cell of the unreconstructed face", "series": "The coverage changes, through 1, 2, 4, 6 and 8 in the cell.", "method": "Plane-wave PAW DFT in our DFT code, with a smooth cutoff centred on 570 eV, a Γ-centred 2×2 mesh, a dipole correction, and Gaussian smearing of 0.02 eV, extrapolated to zero. Slabs and gases were relaxed in r²SCAN+rVV10. RPBE, rev-vdW-DF2 and HSE06 are single points on the r²SCAN+rVV10 structures and lattice, and of those only rev-vdW-DF2 has dispersion. The cell keeps the untreated lattice, so a modified layer can be strained. Energies have no zero-point, thermal or spin–orbit terms, and none is a barrier. Each slab's energy had a search for lower electronic states, spin-polarised ones included (a lighter one in HSE06). Each gas is the lowest of a few shapes, in each functional's own lowest spin, which needn't be the measured ground state.", "starting_surface": "Ga₄₈F₃₂O₅₆, over 137.4 Å². The slab was cut from the bulk crystal, with 6 planes, of which the lowest 2 are held. Some of the top layer's O were each exchanged for two F, at places that were sought with the learned potential PET-MAD and ranked in r²SCAN+rVV10. Its back has the same ending, which is held too. All that, and any count in its name, describes the surface as it was first made. A further search with nothing added, on learned potentials and then in DFT, found a rearranged form, which is the start here. Its energy against the first, in eV a cell, is -1.60 in r²SCAN+rVV10, -0.19 in RPBE and -0.83 in rev-vdW-DF2. Back bonds broken: 15 Ga–O and 8 Ga–F. New ones: 12 Ga–F and 17 Ga–O. Some F has gone into the slab, down to 2.0 Å under the first form's top cation. Atoms other than H, N, O, S and halogens that lie over 1.2 Å from the first places that they best match: 12 Ga (up to 2.2 Å). A real surface needn't have this form.", "search": "Basin hopping with short anneals, on the learned potentials PET-MAD-XS and PET-MAD-S (1.6), which have no spin, tried 10,434 structures, with the added atoms on the surface, in its bonds and beneath it. From the lowest, 200 more were tried on another learned potential. The lowest from a search that began on the surface as it was first made was a start and a candidate too. The lowest structures at a neighbouring coverage (after a further search) were also tried here, first on a learned potential. The surface's own atoms could move, but none was added or lost. A structure didn't count if a molecule had come off (but for a hydride that hydrogen bonds hold), if two like added atoms had bonded, if one lay among the held atoms, or if it stood over 6 Å above the starting top. DFT calculated 20 of them and relaxed 15, with PET-MAD-S choosing the optimiser's steps. The lowest in this cell needn't be the real surface's form, nor one that it can reach.", "known_errors": "This surface's values haven't been checked against measurements. On elemental metals, r²SCAN+rVV10 overbound 14 measured adatoms by a mean 12% of their bonds (0.41 eV), and RPBE erred by 5%. Against nine measured enthalpies of reactions among main-group gases, the bare electronic energies were off by a mean 2% (0.16 eV) in r²SCAN+rVV10, 8% in RPBE, 5% in rev-vdW-DF2 and 2% in HSE06. Against four of tungsten's fluorides, which also lack spin–orbit coupling, r²SCAN+rVV10 overbound by a mean 7% (0.9 eV). Removal energies haven't been checked against measurements, and aren't etch rates. They can jump by several eV between coverages, with how well the hole heals. Of about 1,600 whose remaining atoms another calculation also reached, a fifth were over 10% lower with the rest in its lowest known form. RPBE's removal energies can be far below the others'. In one test each on Si, TiN and HfO₂, relaxing the slabs in RPBE at its own volume raised them by 1, 5 and 19% (up to 0.65 eV), which closed under a fifth of that difference. A second search, twice as hard and from another seed, ended over 0.05 eV a cell above or below the first in 3 of 78 plain overlayers, and in 33 of 76 rebuilt layers. Those 33 differed by a median 3% of the mean reaction energy (0.04 eV), and four by over 10%. On the same structures and one k-point, VASP differed from our DFT code by a mean 0.7% in both 173 reaction energies (0.01 eV) and 100 removal energies (0.03 eV). Lower structures can still have been missed. A rebuilt layer's shift of levels depends on the structure that its search ended in, which all the methods share. In 76 such layers a second search moved it by a mean 22% (0.24 eV) in r²SCAN+rVV10, and by up to 2 eV, with a change of sign. It moved 78 plain overlayers' shifts by a mean 4%, and seven of those by 0.05 to 0.5 eV.", "lowest_structure_in_r²SCAN+rVV10": "Back bonds broken in the cell: 33 (14 of them to the starting surface's bridging OH, NHₓ or F). Added atoms that lie beneath a neighbour, other than H on N, O or a halogen: 2. Atoms other than H, N, O, S and halogens that lie over 1.2 Å from the starting places that they best match: 12 Ga (up to 2.2 Å). With so many moved, another matching of the atoms could give far fewer broken and new bonds. Still whole: 2 of the 6 HF. New bonds among the surface's own atoms: 13 Ga–O and 10 Ga–F. These changes count from the rearranged start. Of the back bonds of the surface as it was first made it breaks fewer (4), so some may only undo that rearrangement. Formed, and still on the surface: 2 H₂O (2 bonded to an atom of the surface).", "reaction_energies_eV (negative is downhill)": [{"reaction": "HF(g) → HF(surface, split or whole)", "mean_from_the_starting_surface": {"r²SCAN+rVV10": -1.02, "RPBE": -0.55, "rev-vdW-DF2": -0.88, "HSE06": -0.77}, "methods_on_its_sign": "they agree", "mean_from_4_to_6_in_the_cell": {"r²SCAN+rVV10": -1.14, "RPBE": -0.59, "rev-vdW-DF2": -0.95, "HSE06": -0.86}}], "taking_off_an_atom": {"about": "The energy to take one atom of the surface into the gas, alone or with ligands from within 5 Å. PET-MAD-S ranked up to 12 unlike atoms that have enough within that reach, mostly with only their own and the nearest others, and DFT relaxed what the easiest of those left behind. That had no further search, so each value is an upper bound on its reaction's energy in this cell. A lone atom was taken from a modified site. Bonds and moves are net changes, since a like atom can drop into the hole. Only these products were tried.", "from_this_surface": [{"leaves_as": "GaF₃(g)", "its_unpaired_electrons_in_r²SCAN+rVV10": 0, "energy_eV": {"r²SCAN+rVV10": 3.16, "RPBE": 0.94, "rev-vdW-DF2": 2.35, "HSE06": 2.14}, "methods_on_the_sign": "they agree", "bonds_cut": {"Ga–O": 3, "Ga–F": 3, "F–H": 1}, "net_bonds_gained_by_the_rest": {"O–H": 1}, "its_ligands": "It had 2 of its 3 ligands, but by the net change it left 1 of those behind, and took 2 from other atoms.", "atoms_tried": 4, "largest_move_of_the_rest_Å": 2.55}, {"leaves_as": "H₂O(g)", "its_unpaired_electrons_in_r²SCAN+rVV10": 0, "energy_eV": {"r²SCAN+rVV10": 1.85, "RPBE": 1.03, "rev-vdW-DF2": 1.59, "HSE06": 1.53}, "methods_on_the_sign": "they agree", "bonds_cut": {"Ga–O": 1}, "its_ligands": "It had 2 of its 2 ligands already.", "atoms_tried": 2, "largest_move_of_the_rest_Å": 0.39}]}, "the_modified_layer": {"about": "All in r²SCAN+rVV10, as means over each group. For the surface's own atoms, two numbers are the values before and after the modification. Bonds are judged by distance. A back bond joins two of the starting surface's atoms, other than H and terminal groups, and counts as broken once it's 25% longer or another atom has gone into it. ICOHP (more negative for a stronger covalent bond, and not a bond energy) and the bond order ICOBI come from our DFT code's own, still provisional projection, and compare only between bonds of the same elements. Bader's charges are left out where their basins are in doubt. Löwdin's depend on the projection, and show only trends. The starting surface already has atoms like the added ones, so which count as added, here and in the structure, goes only by matching their places, and differs from the net change. That also counts any contact that has only slipped across our limit for a bond, with hardly a move.", "added_atoms": [{"atoms": "2 F, bonded to 1 Ga and 1 H", "height_over_those_Å": 0.95, "Bader_charge_e": -0.75, "Löwdin_charge_e": -0.39, "F–Ga": {"length_Å": 2.008, "ICOHP_eV": -3.79, "ICOBI": 0.32}, "F–H": {"length_Å": 1.023, "ICOHP_eV": -7.66, "ICOBI": 0.51}}, {"atoms": "2 F, bonded to 2 Ga, with at least one of those over 0.6 Å above it", "height_over_those_Å": 0.3, "Bader_charge_e": -0.77, "Löwdin_charge_e": -0.43, "F–Ga": {"length_Å": 1.921, "ICOHP_eV": -4.55, "ICOBI": 0.37}}, {"atoms": "2 F, bonded to 1 Ga", "height_over_those_Å": 1.24, "Bader_charge_e": -0.74, "Löwdin_charge_e": -0.52, "F–Ga": {"length_Å": 1.763, "ICOHP_eV": -7.1, "ICOBI": 0.64}}, {"atoms": "4 H, bonded to 1 O", "height_over_those_Å": 0.1, "Bader_charge_e": 0.66, "Löwdin_charge_e": 0.44, "H–O": {"length_Å": 0.995, "range_Å": [0.97, 1.02], "ICOHP_eV": -8.76, "ICOBI": 0.71}}, {"atoms": "2 H, bonded to 1 F", "height_over_those_Å": -0.16, "Bader_charge_e": 0.75, "Löwdin_charge_e": 0.47, "H–F": {"length_Å": 1.023, "ICOHP_eV": -7.66, "ICOBI": 0.51}}], "net_change_in_the_count_of_F_atoms, by_their_bonds_to_atoms_other_than_H": {"F with 1": 6, "F with 2": 2, "F with 3": -2}, "lowest_and_highest_added_atom_over_the_starting_top_Å": [-1.51, 1.22], "mean_distance_to_the_nearest_like_added_atom_Å": {"F": 3.59, "H": 2.82}, "the_surface's_atoms": [{"atoms": "8 Ga, bonded to 1 F of the added atoms", "rise_Å": 0.19, "Bader_charge_e": [2.06, 2.13], "change_of_Löwdin_charge_e": 0.04, "back_bonds_an_atom": {"before": 5.4, "kept": 3.9, "broken": 1.5, "new": {"F": 1.0}}, "kept_back_bonds": {"to": "F, O", "length_Å": [1.941, 1.941], "ICOHP_eV": [-4.63, -4.74], "ICOBI": [0.434, 0.441]}}, {"atoms": "2 lifted O, bonded to 2 H of the added atoms", "rise_Å": 2.2, "Bader_charge_e": [-1.31, -1.21], "change_of_Löwdin_charge_e": 0.13, "back_bonds_an_atom": {"before": 3.0, "kept": 1.0, "broken": 2.0}, "kept_back_bonds": {"to": "Ga", "length_Å": [1.939, 1.943], "ICOHP_eV": [-4.96, -4.87], "ICOBI": [0.495, 0.474]}}], "broken_back_bonds_in_the_cell": 33}, "levels_eV": {"about": "The edges are the highest filled and lowest empty levels on the mesh, from the vacuum over the top face. The whole slab's are often states of its untreated back, so the upper half's take only levels with a third or more of their weight above about the starting slab's middle, and can jump by 1 eV or more as a level crosses that share. They are a thin slab's, which may be surface states, and aren't the bulk's ionisation energy or electron affinity.", "edges": {"r²SCAN+rVV10": {"before": {"whole_slab": [-9.01, -5.66], "upper_half": [-9.01, -5.66]}, "after": {"whole_slab": [-8.21, -4.81], "upper_half": [-8.21, -4.81]}}, "HSE06": {"before": {"whole_slab": [-9.92, -5.34], "upper_half": [-9.92, -5.34]}, "after": {"whole_slab": [-9.13, -4.49], "upper_half": [-9.13, -4.49]}}}, "rise_of_the_vacuum_level_over_the_held_atoms'_potential": {"r²SCAN+rVV10": -0.81, "RPBE": -0.78, "rev-vdW-DF2": -0.79, "HSE06": -0.81}}, "other_structures": {"others_that_r²SCAN+rVV10_relaxed_to_within_0.01_to_0.2_eV_a_cell": 2, "some_with_other_sites_or_bonds (which needn't be the next lowest)": [{"r²SCAN+rVV10_energy_above_this_one_eV_a_cell": 0.38, "added_atoms": "5 H bonded to 1 O; 4 F bonded to 2 Ga; 1 F bonded to 1 Ga; 1 F bonded to 1 Ga and 1 H; 1 H bonded to 2 F. Broken bonds of the surface's own: 36. New ones: 21."}, {"r²SCAN+rVV10_energy_above_this_one_eV_a_cell": 2.19, "added_atoms": "6 H bonded to 1 F; 4 F bonded to 1 H; 2 F bonded to 1 Ga and 1 H. Broken bonds of the surface's own: 0."}]}, "structure": {"about": "Relaxed in r²SCAN+rVV10, in Cartesian Å, and without its 68 deepest atoms.", "cell": [[11.595, 0.0, 0.0], [-2.913, 11.854, 0.0], [0.0, 0.0, 30.0]], "added": ["H 5.06 9.93 13.48", "H -0.74 9.93 13.48", "F 4.33 2.00 13.06", "F 10.13 2.00 13.06", "H 4.06 2.97 12.90", "H 9.86 2.97 12.90", "H 4.08 8.89 12.77", "H -1.72 8.89 12.77", "F 1.11 7.95 12.25", "F 6.91 7.95 12.25", "F 8.67 9.73 10.75", "F 2.88 9.73 10.75"], "others": ["O -1.59 9.88 13.03", "O 4.20 9.88 13.03", "F 3.71 4.15 12.47", "F 9.51 4.15 12.47", "F -0.07 11.79 12.22", "F 5.73 11.79 12.22", "F 5.64 0.05 12.12", "F 11.44 0.05 12.12", "F 4.21 7.63 12.09", "F -1.59 7.63 12.09", "Ga 4.20 10.96 11.41", "Ga -1.60 10.96 11.41", "Ga 4.18 1.00 11.33", "Ga 9.98 1.00 11.33", "Ga 5.69 7.69 11.01", "Ga -0.11 7.69 11.01", "F 5.82 5.75 10.92", "F 0.02 5.75 10.92", "O 8.56 2.15 10.86", "O 2.76 2.15 10.86", "F 2.68 5.86 10.83", "F 8.48 5.86 10.83", "Ga 3.02 3.98 10.79", "Ga 8.82 3.98 10.79", "F -0.11 9.74 10.73", "F 5.69 9.74 10.73", "F 5.64 2.18 10.73", "F -0.16 2.18 10.73", "O -1.51 11.81 9.72", "O 4.29 11.81 9.72", "O 4.25 0.00 9.68", "O 10.05 0.00 9.68", "Ga 7.19 1.86 9.56", "Ga 1.39 1.86 9.56", "Ga 7.26 9.96 9.48", "Ga 1.47 9.96 9.48", "O 1.29 7.97 9.47", "O 7.09 7.97 9.47", "O 4.56 7.70 9.44", "O -1.24 7.70 9.44", "O 7.37 3.89 9.44", "O 1.57 3.89 9.44", "Ga 2.88 7.06 9.44", "Ga 8.68 7.06 9.44", "O 4.18 4.08 9.34", "O 9.97 4.08 9.34", "Ga 5.81 4.82 9.34", "Ga 0.01 4.82 9.34", "Ga -1.47 10.80 8.17", "Ga 4.32 10.80 8.17", "Ga 4.33 1.06 8.16", "Ga 10.13 1.06 8.16", "O 5.95 1.91 8.07", "O 0.15 1.91 8.07", "O 8.53 9.90 8.04", "O 2.73 9.90 8.04", "O 0.10 9.80 8.01", "O 5.90 9.80 8.01", "O 8.56 2.06 7.99", "O 2.76 2.06 7.99", "Ga 5.71 7.78 7.92", "Ga -0.08 7.78 7.91", "O 2.83 6.02 7.89", "O 8.63 6.02 7.89", "Ga 2.94 4.09 7.87", "Ga 8.74 4.08 7.87", "O 5.86 5.86 7.84", "O 0.06 5.86 7.84"]}, "run_times": ["r²SCAN+rVV10 relaxation of the starting surface in our DFT code, with other functionals' single points, 2 runs (136 atoms): 903 to 1,370 s each on 16 vCPUs (AMD EPYC, Intel Xeon).", "r²SCAN+rVV10 relaxations of a gas in our DFT code, with other functionals' single points, 3 runs (2 to 4 atoms): 88 to 1,851 s each on 8 vCPUs (AMD EPYC, Intel Xeon).", "relaxations with the treatment undone, on the learned potential PET-MAD-S (1.6): 51 s on 16 vCPUs (Intel Xeon 6975P-C).", "HSE06 single points in our DFT code, from r²SCAN+rVV10's states, 2 runs (136 to 148 atoms): 52 to 123 s each on one H100.", "basin hopping on the learned potentials PET-MAD-XS and PET-MAD-S (1.6), 3 runs (148 atoms): 3,231 to 3,839 s each on 16 vCPUs (AMD EPYC, Intel Xeon).", "random changes to structures, with no calculation: 8 s on 4 vCPUs (Intel Xeon).", "relaxations with a learned potential, and not DFT, 2 runs (148 atoms): 3 to 33 s each on one shared H100.", "r²SCAN+rVV10 relaxations of a coverage's candidates in our DFT code, with other functionals' single points (148 atoms): 4,057 s on 16 vCPUs (AMD EPYC).", "r²SCAN+rVV10 relaxations of the surfaces that products leave behind, in our DFT code, with other functionals' single points (145 atoms): 3,057 s on 16 vCPUs (Intel Xeon Platinum 8488C)."]}